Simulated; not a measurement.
{"fragment": "CH3C(C)CHC(CH2)CH3", "formula": "C7H9", "face": "Ru(0001)", "about": "Part of a network of reactions for the thermal atomic layer deposition of Ru on itself. The slab was cut from the crystal at rev-vdW-DF2's lattice (a = 2.711, c = 4.276 Å), and is 6.4 Å thick, with its lowest 50% of atoms held. In rev-vdW-DF2's tests of this slab with Cl, CO and an adatom, a finer k-mesh than the energies' moved an energy of adsorption by up to 0.01 eV (0.5%), a wider cell (where the site was the same) by 0.01 eV (0.6%), and more held layers by 0.07 eV (3.3%), where the percentages are of those energies' mean size.", "method": "Plane-wave PAW DFT. rev-vdW-DF2 made the structures and vibrations, from starts that learned potentials proposed, and r²SCAN+rVV10, optB88-vdW and RPBE are single points on those structures. optB88-vdW is close kin to rev-vdW-DF2, so their agreement shows little, and RPBE has no dispersion, so it binds large fragments too weakly. A star marks what is adsorbed. Each fragment is alone in its cell on a clean face, where a film that grows is crowded and rough. Energies are electronic, with no zero-point energy unless they say so. The slab is Ru64, with its lowest 32 atoms held, in a cell of 1.02 nm² by 22.5 Å, with a dipole correction. Its k-mesh is 2×2 shifted for structures and 3×3 shifted for energies, which are extrapolated from a Gaussian smearing of 0.2 eV. Each energy had a search for lower electronic states. rev-vdW-DF2's also tested for a magnet, and the other methods have spin only where it found one. Free molecules and solids were relaxed in rev-vdW-DF2 too, in cells and meshes of their own, and each method has one cutoff for them and the slab. Atoms count as bonded within 1.22 times the sum of their covalent radii plus 0.1 Å, and hollows of different stacking aren't told apart. Wavenumbers are with the slab held still, so by the reduced mass the stretch of a bond to one of its atoms is too low, by up to about half where that atom is much the lighter.", "search": "The learned potential PET-MAD relaxed 64 starts, which were made by docking it at random sites. It then tried 32 changes to the lowest. Another learned potential relaxed 96 more starts. DFT relaxed 5 of the proposed structures.", "known_errors": ["Against 9 binding energies of H, O and small molecules on Ru, Rh and Ir, derived from measurements, the mean absolute error was 0.33 eV (29% of the mean size) in rev-vdW-DF2, 0.49 (43%) in r²SCAN+rVV10, 0.33 (29%) in optB88-vdW and 0.29 (25%) in RPBE. In rev-vdW-DF2, all of them were too strong. RPBE's error is mostly that of NH₃ and two alkanes, which it binds too weakly or not at all. In rev-vdW-DF2, 7 differences between them of over 0.2 eV (0.61 on average) were 25% off, and 100% had the right sign. So rev-vdW-DF2 missed our pass mark (0.2 eV and 25%, with differences under 50% off and 85% right in sign). Trends between faces are barely tested. No measured case had a halogen, a precursor or a large ligand, or was on Mo or a compound.", "A random 75 early fragments were searched again, about three times as hard and from another seed. In rev-vdW-DF2 that found a state over 0.1 eV lower (3% of a mean formation energy) in 6 of them, by at most 0.8 eV. The larger ones among them had had about 50 to 65 starts on PET-MAD, where later ones have 112."], "first_starts_that_became_something_else_on_PET-MAD": {"CH3C(CH2)CH(C)CCH3*": 1}, "formation_energy_eV": {"reaction": "7 CH4(g) → CH3C(C)CHC(CH2)CH3* + 9.5 H2(g)", "rev-vdW-DF2": 4.32, "r²SCAN+rVV10": 4.83, "optB88-vdW": 4.49, "RPBE": 7.08, "range": "2.76 eV, 53% of their mean size (0.51 eV without RPBE)", "signs": "agree"}, "in_rev-vdW-DF2": {"bonded": "C to 3 Ru; C to 1 Ru (×3); C to 2 Ru; H to 1 Ru", "bonds_to_the_slab_Å": {"C1–Ru(s)": [1.99, 2.02, 2.09], "C2–Ru(s)": [2.19], "C7–Ru(s)": [2.5], "C9–Ru(s)": [2.2], "C10–Ru(s)": [2.19, 2.33], "H11–Ru(s)": [1.96]}, "own_bonds_Å": {"C1–C2": 1.43, "C2–C3": 1.51, "C2–C7": 1.46, "C7–C9": 1.43, "C9–C10": 1.49, "C10–H11": 1.16, "C9–C13": 1.52}, "bader_charge_e": -0.8, "bader_charges_e": {"C1": -0.5, "C2": -0.07, "C3": 0.03, "C7": -0.1, "C9": -0.08, "C10": -0.24, "C13": 0.03}, "work_function_eV": {"clean": 5.3, "with_it": 4.35}, "d_band_centre_of_the_bonded_atoms_when_clean_eV": -1.46, "largest_move_of_a_slab_atom_Å": 0.17, "wavenumbers_cm-1": "99 136 140 180 214 226 249 268 275 334 391 435 448 510 525 568 577 623 815 867 891 956 959 988 1004 1013 1074 1136 1190 1276 1299 1346 1350 1400 1402 1409 1411 1427 1431 2373 2879 2907 2913 2926 2967 2992 2998 3019", "poses_and_their_eV_above_it_on_the_structures_mesh": [["C to 3 Ru; C to 1 Ru (×3); C to 2 Ru; H to 1 Ru", 0.0], ["C to 3 Ru; C to 1 Ru (×2); C to 2 Ru (×2)", 0.12], ["C to 3 Ru (×2); C to 1 Ru (×3); H to 1 Ru", 0.13], ["C to 3 Ru; C to 1 Ru (×3); C to 2 Ru", 0.14], ["C to 3 Ru; C to 1 Ru (×4)", 0.25]], "structure_Å": "C1 0.00 0.00 1.28; C2 1.07 -0.42 2.14; C3 0.95 -1.58 3.10; H4 0.18 -2.29 2.76; H5 0.66 -1.22 4.10; H6 1.90 -2.12 3.18; C7 2.22 0.46 2.27; H8 3.10 -0.01 2.74; C9 2.23 1.88 2.19; C10 0.95 2.59 1.90; H11 1.15 3.73 1.95; H12 0.14 2.50 2.64; C13 3.27 2.61 3.02; H14 3.47 3.62 2.62; H15 4.22 2.07 3.05; H16 2.90 2.74 4.06; Ru(s) -1.37 -0.83 0.09; Ru(s) 0.05 1.66 0.13; Ru(s) 1.45 -0.83 0.02; Ru(s) 2.80 1.55 0.09; Ru(s) 1.38 3.90 0.01"}, "run_times": ["a search for a fragment's poses with the learned potential PET-MAD (80 atoms): 268 s on 16 vCPUs (AMD EPYC).", "relaxations with a learned potential, and not DFT (80 atoms): 22 s on one shared H100.", "rev-vdW-DF2 relaxation of a slab, 6 runs (64 to 80 atoms): 29 to 114 s each on 16 vCPUs (AMD EPYC).", "rev-vdW-DF2 single point on a slab, with a search for lower electronic states, 3 runs (64 to 80 atoms): 16 to 310 s each on 16 vCPUs (AMD EPYC).", "r²SCAN+rVV10 single point on a slab, with a search for lower electronic states, 2 runs (64 to 80 atoms): 119 to 130 s each on 16 vCPUs (AMD EPYC).", "optB88-vdW single point on a slab, with a search for lower electronic states, 2 runs (64 to 80 atoms): 32 to 72 s each on 16 vCPUs (AMD EPYC, Intel Xeon).", "RPBE single point on a slab, with a search for lower electronic states, 2 runs (64 to 80 atoms): 24 to 36 s each on 16 vCPUs (AMD EPYC).", "rev-vdW-DF2 force constants of an adsorbate by finite differences in the DFT code, 3 runs (80 atoms): 334 to 419 s each on 16 vCPUs (AMD EPYC)."]}